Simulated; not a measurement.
{"formula": "Cu7Ge3", "space_group": "C2/m", "property": "Bader charges", "method": {"name": "r²SCAN, with Bader's analysis of the density", "program": "our DFT code", "known_error": "In our tests on over 100 crystals, our DFT code's and VASP's mean charges of an element differed by 0.01 e in the median, and by about 0.3 e at most, in perchlorates, where our DFT code's match a calculation with all the electrons."}, "notes": ["A Bader charge is not an oxidation state: in a salt it's usually smaller, and in an alloy it also counts how the atoms share the space.", "Our own script averages the atoms' charges, and gives any maximum of the density on a bond between two like atoms of a non-metal or metalloid to those atoms.", "Electrons between the atoms, as in an electride, count as an atom's unless the density has a maximum there."], "structure": {"cell": {"a": 13.433, "b": 3.686, "c": 5.265, "beta": 101.75}, "sites": [["Cu", "2a", 0, 0, 0], ["Cu", "4i", 0.2014, 0, 0.6089], ["Cu", "4i", 0.3992, 0, 0.1937], ["Cu", "4i", 0.4042, 0, 0.6947], ["Ge", "2c", 0, 0, 0.5], ["Ge", "4i", 0.1935, 0, 0.1203]], "relaxed_in": "r²SCAN", "starting_structure": "a calculated one from the Alexandria database"}, "values": {"mean_charges_e": {"Cu": 0.05, "Ge": -0.11}, "mean_basin_volumes_Å3": {"Cu": 11.7, "Ge": 15.2}}, "ground_state": {"method": "r²SCAN", "program": "our DFT code", "energy_above_hull_meV_per_atom": 87, "magnetic_order": "none"}, "run_times": {"this_property": ["Our DFT code, r²SCAN single point with Bader charges (10 atoms, 756 k-points): 19 s on 16 vCPUs (AMD EPYC)."]}}